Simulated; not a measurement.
{"formula": "Tl3USe4", "space_group": "P2/c", "property": "relaxed structure and formation energy", "method": {"name": "r²SCAN+rVV10", "program": "dft", "known_error": "On compounds of Pa to Cm in our tests, with or without rVV10, it missed over 50 measured formation enthalpies by 0.07 to 0.08 eV per atom and 147 volumes by 2.2% on average. Its competing phases and elements may have used any of our builds. Put on one zero, their energies agreed within 0.13 meV per atom in nine of ten, but about one magnetic run in fifty ended in another state."}, "notes": ["A learned potential took the relaxation's first steps, and DFT finished it. No distortion of lower symmetry was looked for, except any that an order of spins or orbitals brings, so the crystal may be unstable against one.", "The values with spin–orbit coupling rest on a further run, with no atom moved and the spins started along c. All the others leave it out. With Pa to Cm we haven't tested the coupling's effect on the formation energy against measurement, and it can differ much between functionals and between programs.", "The hull is built from a list of measured and predicted phases of these elements, in the same method. Most of those were relaxed by a learned potential and then loosely by DFT, which in a few left the potential's cell as it was.", "In our tests the cohesive energies of Th to Cm missed by up to 1 eV per atom.", "Without spin–orbit coupling, which lowers free atoms of Tl, Pb, Bi and Po, the cohesive energy is too high.", "A label such as Tl1 counts that element's sites, in the structure's order.", "The formation energy is relative to hcp Tl, α-U and trigonal Se.", "Our list of phases has no other structure of this formula, so none was compared.", "A partly filled 5f shell has several states in r²SCAN, and a calculation can end in one that is up to 0.1 eV per atom above the lowest, with another gap and another ranking of the magnetic orders.", "The moments on uranium are the spins alone, without the orbital moment, which opposes the spin and is usually as large or larger. The real moments on uranium, and their order, may be quite different, or they may vanish.", "Uranium has no stable isotope, so this crystal is radioactive.", "Its gap is called direct or indirect in the zone of the magnetic cell, which is twice as large as the crystal's primitive cell and folds its bands. r²SCAN puts the filled 5f levels of uranium too high and the empty ones too low, so the real gap may be much wider than r²SCAN's.", "With spin–orbit coupling a gap in r²SCAN+rVV10 is usually too narrow, so it needn't be nearer the real one than the gap without.", "r²SCAN+rVV10 can choose the wrong magnetic order, or give one to a crystal that really has none."], "caution": "Some of these results are doubtful; see the notes after them.", "structure": {"cell": {"a": 7.898, "b": 8.936, "c": 7.372, "beta": 109.03}, "sites": [["Tl", "2e", 0, 0.1006, 0.25], ["Tl", "2e", 0, 0.6189, 0.25], ["Tl", "2f", 0.5, 0.8915, 0.25], ["U", "2f", 0.5, 0.3832, 0.25], ["Se", "4g", 0.2781, 0.172, 0.0404], ["Se", "4g", 0.2989, 0.3937, 0.503]], "relaxed_in": "r²SCAN+rVV10", "before_relaxation": {"source": "a calculated one from the Alexandria database", "space_group": "P2/c", "cell": {"a": 8.021, "b": 9.06, "c": 7.486, "beta": 109.19}, "sites": [["Tl", "2e", 0, 0.1146, 0.25], ["Tl", "2e", 0, 0.6209, 0.25], ["Tl", "2f", 0.5, 0.8903, 0.25], ["U", "2f", 0.5, 0.3843, 0.25], ["Se", "4g", 0.2814, 0.1744, 0.0433], ["Se", "4g", 0.3022, 0.3963, 0.501]]}}, "values": {"formation_energy_eV_per_atom": -0.863, "energy_above_hull_meV_per_atom": 10, "cohesive_energy_eV_per_atom": 3.85, "band_gap_eV": 0.73, "gap_is_direct": false, "least_direct_gap_eV": 0.75, "density_g_per_cm3": 7.88, "volume_Å3_per_atom": 30.74, "magnetic_order": "antiferromagnetic", "kind_of_order_is_decided_in_this_method": true, "net_moment_μB_per_formula_unit": 0.0, "formation_energy_with_spin_orbit_eV_per_atom": -0.824, "band_gap_with_spin_orbit_eV": 0.61, "dimensions_of_bonding": 3, "is_polar": false, "nearest_neighbours_Å": {"U–Se": 2.69, "Tl–Se": 3.14}, "neighbours": {"Tl1": "6 Se (2 at 3.14, 2 at 3.50 and 2 at 3.61 Å)", "Tl2": "6 Se (2 at 3.14, 2 at 3.20 and 2 at 3.42 Å) [TlSe₆ octahedron, angles 76 to 107°]", "Tl3": "6 Se (2 at 3.16 and 4 at 3.23 Å) [TlSe₆ octahedron, angles 75 to 105°]", "U": "6 Se (2 at 2.69 and 4 at 2.82 Å) [USe₆ octahedron, angles 82 to 95°]", "Se1": "1 U at 2.69 Å and 5 Tl at 3.14 to 3.50 Å", "Se2": "2 U at 2.82 Å (98° apart) and 4 Tl at 3.20 to 3.61 Å"}, "lowest_mixture_of_other_formulas": [{"formula": "Tl4USe4", "space_group": "C2/m", "share_of_atoms": 0.675, "formation_energy_eV_per_atom": -0.854, "structure_is_from": "Alexandria"}, {"formula": "TlU2Se6", "space_group": "Immm", "share_of_atoms": 0.225, "formation_energy_eV_per_atom": -1.154, "structure_is_from": "the Materials Project"}, {"formula": "TlSe", "space_group": "I4/mcm", "share_of_atoms": 0.1, "formation_energy_eV_per_atom": -0.371, "structure_is_from": "the Materials Project"}], "energy_above_that_mixture_meV_per_atom": 10}, "notes_on_the_results": {"notes": ["Through its 6 Se, Tl1 shares edges with 10 Tl and 2 U, and corners with 2 Tl (Tl–Se–Tl 155°) and 4 U. Through its 6 Se, Tl2 shares edges with 8 Tl and 4 U, and corners with 4 Tl (Tl–Se–Tl 163 to 164°) and 2 U. Through its 6 Se, Tl3 shares edges with 8 Tl and 4 U, and corners with 6 Tl (Tl–Se–Tl 155 to 164°). Through its 6 Se, U shares edges with 10 Tl and 2 U, and corners with 6 Tl.", "Spin–orbit coupling changes the gap by at most a third, and on average narrows the direct gaps by under a third of the least one, so the bands are taken not to be inverted by it. Its band edges weren't searched for again with spin–orbit coupling, so its gap with that may be too wide."]}, "run_times": {"relaxation_and_ground_state": ["The learned potential PET-OMat, first guess at the structure, which DFT may not use (16 atoms): 10 s on 4 vCPUs (AMD EPYC).", "r²SCAN+rVV10 single point, 14 runs (spin-polarised): from 7 s (16 atoms, 36 k-points, light settings) to 33 s (32 atoms, 18 k-points, light settings) on 16 vCPUs, summing to 4.0 min.", "r²SCAN+rVV10 single point (16 atoms, 36 k-points, light settings): 20 s on 4 vCPUs (Intel Xeon).", "r²SCAN+rVV10 relaxation, 4 runs (spin-polarised): from 75 s (16 atoms, 90 k-points, 2 steps) to 16 min (32 atoms, 60 k-points, 4 steps) on 16 vCPUs, summing to 24 min.", "r²SCAN+rVV10 single point with band energies, 3 runs (32 atoms, spin-polarised): from 61 s (18 k-points, bands at 13 k-points) to 4.5 min (60 k-points, bands at 76 k-points) on 16 vCPUs (Intel Xeon), summing to 8.7 min.", "r²SCAN+rVV10+SOC single point with band energies (32 atoms, 18 k-points, bands at 13 k-points): 3.2 min on 16 vCPUs (Intel Xeon).", "Together these used 11 vCPU-hours."]}}